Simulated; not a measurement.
{"film": "amorphous InGaZnO₄ of low density (4.75 g/cm³)", "defect": "one added H", "method": "Plane-wave PAW DFT in VASP 6.6.1, with the potentials In_d, Ga_d_GW, Zn, O and H, at 450 eV, in a periodic amorphous cell of about 72 metal atoms, made self-consistent at the one k-point (¼, ¼, ¼). Each run begins with a rough one in PBEsol, which in a charged cell gives a BRMIX warning, as it starts from neutral atoms. Every run is a single point at a structure that r²SCAN relaxed in our DFT code, in a cell that a learned potential had quenched. A defect's structure is a minimum from a search about one site. It needn't be the lowest there, nor its charge the stable one. The cell has one defect for about 100 O, and a uniform background cancels any charge. Its O are matched to the perfect film's by the least movement, which also names any vacant site, and a distance from the defect is from the nearest of that site and its H. r²SCAN and LAK are meta-GGAs, and HSE06 is a screened hybrid. A quadrupole coupling, as NMR sees it, is C_Q = eQV_zz/h, where V_zz is the largest principal value in size of the electric field gradient at the nucleus, with the atoms at rest and no spin. η is that tensor's asymmetry, from 0 to 1, and near 1 the sign of C_Q means little. Q is 2.85783 for ²H, −25.58 for ¹⁷O, 772 for ¹¹⁵In, 107 for ⁷¹Ga and 122 for ⁶⁷Zn, in mb (Pyykkö, Mol. Phys. 116, 1328, 2018), the last good to 8%. The cores are frozen, so their polarisation is left out. The atoms described are any H, any hydroxyl's O, the nearest metal to any H on metal and, where electrons are trapped, the nearby metal or pair of metals whose spheres gain most s electrons in r²SCAN. Beside an H, those must also match the metals that hold the electrons in our DFT code. If that leaves no O or no metal, the most changed one is added, which is that within 4 Å whose 1s level the defect moves most, up or down. In, Ga and Zn count as bonded to O within 2.65, 2.35 and 2.5 Å, and to H within 2.45, 2.2 and 2.25, and H to O within 1.3.", "film's_making": "The film is modelled by 8 cubic, periodic and stoichiometric cells of 168 atoms, with no surface and no hydrogen of their own. A learned potential cooled each from a melt, at 10 K/ps from 1,900 to 700 K, in a swollen box that it then released, which left it less dense, with wider voids. r²SCAN relaxed the cells to zero pressure, though a cube keeps a shear stress of about 1 GPa, and aged them: it put a vacancy (neutral, and +2) or a proton at each O, or a hydride beside each metal atom, relaxed, undid that and relaxed again, and kept any form that was over 0.04 eV lower with no O–O or metal–metal bond. A wider search can still find lower ones. A sputtered or ALD film isn't made so, and its structure may differ.", "known_errors": "Against PySCF's r²SCAN with all electrons in 11 small molecules, the gradients at In, Ga and Zn were on average 10 to 12% too small with the usual potentials, and 2 to 4% with semicore ones, which free the next s and p shells. With either they were about 4% too small at O, and 3% too large at H. In four cells of amorphous InGaZnO₄, semicore potentials raised In's by 10%, Ga's by 9% and Zn's by 4%. No value here is corrected for that. In five defects' cells with the usual potentials, a cutoff of 600 eV or four k-points moved an element's in r²SCAN by under 1% on average. No larger cell was tried, and no second code has repeated a film.", "lab_check": "Against seven measured couplings of Zn, Ga and O in crystalline oxides and hydroxides, r²SCAN's median miss was 20%, which misses our bar of 15%, LAK's 20% and HSE06's 18%. r²SCAN's were 20 to 26% too small at three Ga, 43% at the one Zn, and up to 17% too large at three O. With semicore potentials, which we tried afterwards, its median miss was 18%. We found none at In or H, or in a film.", "series": "Quadrupole couplings: added H atoms in amorphous InGaZnO₄ of low density (4.75 g/cm³)", "cell": {"name": "cell 1, site 149", "atoms_with_no_defect": "In24 Ga24 Zn24 O96", "side_Å": 13.92, "film's_density_g/cm³": 4.75}, "charge": "−1", "hydrogen_is": "a hydroxyl", "atoms_within_4_Å_of_the_defect_or_described_below,_by_their_numbers_in_this_cell,_xyz_in_Å": "H 168: 0.00 0.00 0.00; O 74: -0.90 0.12 0.40; O 149: 1.55 -0.64 -0.43; Zn 48: -1.04 -0.33 2.24; In 23: 1.31 -2.25 0.76; In 11: -2.41 0.90 -0.87; Ga 39: 1.96 -0.32 -2.15; O 166: -1.21 2.56 -1.46; O 84: 0.66 0.59 -3.07; O 85: 0.19 -2.05 2.54; O 112: -2.20 -0.26 -2.52; O 133: 0.25 -3.50 -0.48; Ga 34: 0.35 3.43 -0.91; In 6: -2.04 -2.33 -1.83; O 115: -0.28 0.80 3.65; O 142: 1.51 3.40 0.52; O 167: -3.68 1.42 0.65", "about_this_form": ["In r²SCAN this form's highest filled level lies over the conduction edge or within 0.3 eV of it, so in a larger cell the band may take its electrons.", "Its H is bonded as at charge +1, and metals nearby trap the two further electrons. Except in Ga-rich films with no In, such forms nearly always lie over their site's form at +1 in HSE06, even with the Fermi level at the conduction edge."], "nuclei": [{"nucleus": "²H of atom 168", "is": "a hydroxyl's H", "neighbours_(and_how_many_O_each_metal_has)": "nearest O at 0.992 and 1.73 Å; its O has Zn at 1.90 Å (4 O), In at 2.12 Å (5 O)", "C_Q_MHz": {"r²SCAN": 0.211, "LAK": 0.21, "HSE06": 0.211}, "η": {"r²SCAN": 0.11, "LAK": 0.11, "HSE06": 0.11}}, {"nucleus": "¹⁷O of atom 74", "is": "a hydroxyl's O", "neighbours_(and_how_many_O_each_metal_has)": "Zn at 1.90 Å (4 O), In at 2.12 Å (5 O); H at 0.992 Å", "from_the_defect_Å": 0.99, "in_the_perfect_film": "Zn at 1.90 Å (4 O), In at 2.11 Å (6 O), In at 2.11 Å (5 O)", "moved_from_there_Å": 0.64, "in_the_perfect_film_in_r²SCAN": {"C_Q_MHz": 5.36, "η": 0.56}, "C_Q_MHz": {"r²SCAN": 6.42, "LAK": 6.06, "HSE06": 6.59}, "η": {"r²SCAN": 0.67, "LAK": 0.8, "HSE06": 0.64}}, {"nucleus": "¹¹⁵In of atom 6", "is": "a metal with a share of the trapped electrons", "neighbours": "O at 2.12 and 2.19 Å; nearest metal In at 3.39 Å", "from_the_defect_Å": 3.6, "in_the_perfect_film": "O at 2.06, 2.11, 2.12, 2.21, 2.42 and 2.56 Å; nearest metal Ga at 2.93 Å", "moved_from_there_Å": 1.89, "s_electrons_gained_in_r²SCAN": 0.34, "in_the_perfect_film_in_r²SCAN": {"C_Q_MHz": 360, "η": 0.44}, "C_Q_MHz": {"r²SCAN": 438, "LAK": 425, "HSE06": 448}, "η": {"r²SCAN": 0.65, "LAK": 0.66, "HSE06": 0.67}}], "other_atoms_within_4_Å": {"columns": "the atom (and its neighbours), its distance from the defect in Å, C_Q in MHz in the perfect film in r²SCAN, the same here in r²SCAN, LAK and HSE06, and η here in r²SCAN", "rows": ["O 149 (InGa, was In2Ga) 1.73 -5.67 -6.10 -5.63 -6.38 0.61", "Zn 48 (4 O) 2.49 27.7 28.2 28.5 28.3 0.31", "In 23 (4 O) 2.71 -275 -265 -260 -282 0.54", "In 11 (5 O) 2.72 -314 -313 -310 -336 0.39", "Ga 39 (4 O) 2.92 17.4 23.2 23.3 24.2 0.63", "O 166 (InGa2) 3.19 4.43 4.20 3.88 4.42 0.67", "O 84 (In2Ga, was In3Ga) 3.19 4.94 -4.68 -4.32 4.89 0.97", "O 85 (InGaZn) 3.27 -4.40 -3.93 -3.81 -4.07 0.26", "O 112 (In3) 3.35 3.82 5.68 5.17 5.94 0.26", "O 133 (In3, was In4) 3.54 2.13 3.86 3.50 4.20 0.29", "Ga 34 (4 O) 3.56 24.8 25.1 25.1 26.0 0.55", "O 115 (Ga2Zn) 3.74 4.77 4.11 3.78 4.27 0.47", "O 142 (Ga2Zn) 3.76 -4.53 -4.58 -4.41 -4.66 0.80", "O 167 (In2Zn) 4.00 4.18 4.19 3.74 4.37 0.78"]}, "run_times": ["r²SCAN ground state, with core levels and field gradients, in VASP, 2 runs (168 to 169 atoms): 685 to 756 s each on 16 vCPUs (AMD EPYC).", "LAK ground state, with core levels and field gradients, in VASP (169 atoms): 1,158 s on 16 vCPUs (AMD EPYC).", "HSE06 ground state, with core levels and field gradients, in VASP (169 atoms): 4,151 s on 16 vCPUs (AMD EPYC)."]}